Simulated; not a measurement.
{"series": "GaSe-type In₂SSe (Se–In–In–S from the bottom) on one layer, parallel, on a common lattice", "what_changes": "the lower layer", "about": "These values are gathered from the members' own records, and the series may have further members that aren't given here. A pair of members is compared in the methods that have both. The methods disagree on it if two put it in opposite orders, each by more than any stated margin, and it's otherwise too close to tell if one is within that margin. Signs are counted likewise. A percentage is null where the mean size is within the margin. Agreement between methods doesn't show that they're right.", "quantities": [{"quantity": "the size of the change in the potential's step between the two hollow stackings, in mV", "methods_and_checks": ["Plane-wave PAW DFT in VASP, for free-standing layers with static nuclei, each in its method's own structure. Any values in HSE06 or the RPA are instead single points on the r²SCAN+rVV10 structures. Each layer's type of structure is assumed, and it may never have been made in that form. r²SCAN+rVV10's steps are 10% off measured ones in bilayers and 20% in thicker stacks, for BN and dichalcogenides. It puts MoS₂'s above those of WS₂, MoSe₂ and WSe₂, where the one study of all four puts it lowest. Barriers, binding energies and gaps weren't checked against measurements, and the one wall's width that was is 51% too large. "], "members": [{"member": "GaSe-type In₂SSe (S–In–In–Se from the bottom)", "r²SCAN+rVV10": 12.6, "LDA": 43.1, "HSE06-D3(BJ)": 11.5}, {"member": "InSe", "r²SCAN+rVV10": 9.1, "LDA": 37.2, "HSE06-D3(BJ)": 6.9}], "agreement": {"margin": 1.0, "all methods": {"on_each_member's_sign": {"agree": 2, "disagree": 0}, "on_each_pair's_order": {"agree": 1, "disagree": 0}}, "LDA against r²SCAN+rVV10": {"on_each_member's_sign": {"agree": 2, "disagree": 0}, "on_each_pair's_order": {"agree": 1, "disagree": 0}, "mean_difference": 29.3, "mean_absolute_difference_as_percent_of_the_mean_size": 270.0, "mean_absolute_difference_in_changes_between_members_as_percent_of_their_mean_size": 68.6}, "HSE06-D3(BJ) against r²SCAN+rVV10": {"on_each_member's_sign": {"agree": 2, "disagree": 0}, "on_each_pair's_order": {"agree": 1, "disagree": 0}, "mean_difference": -1.65, "mean_absolute_difference_as_percent_of_the_mean_size": 15.2, "mean_absolute_difference_in_changes_between_members_as_percent_of_their_mean_size": 31.4}}}, {"quantity": "the barrier to sliding out of the lower hollow, in meV per cell"}, {"quantity": "the binding energy, in meV/Å²"}, {"quantity": "the spacing in the lower hollow, in Å", "methods_and_checks": ["Plane-wave PAW DFT in VASP, for free-standing layers with static nuclei, each in its method's own structure. Any values in HSE06 or the RPA are instead single points on the r²SCAN+rVV10 structures. Each layer's type of structure is assumed, and it may never have been made in that form. r²SCAN+rVV10's steps are 10% off measured ones in bilayers and 20% in thicker stacks, for BN and dichalcogenides. It puts MoS₂'s above those of WS₂, MoSe₂ and WSe₂, where the one study of all four puts it lowest. Barriers, binding energies and gaps weren't checked against measurements, and the one wall's width that was is 51% too large. "], "members": [{"member": "GaSe-type In₂SSe (S–In–In–Se from the bottom)", "r²SCAN+rVV10": 3.161, "LDA": 2.9}, {"member": "InSe", "r²SCAN+rVV10": 3.142, "LDA": 2.889}], "agreement": {"margin": 0.005, "all methods": {"on_each_member's_sign": {"agree": 2, "disagree": 0}, "on_each_pair's_order": {"agree": 1, "disagree": 0}}, "LDA against r²SCAN+rVV10": {"on_each_member's_sign": {"agree": 2, "disagree": 0}, "on_each_pair's_order": {"agree": 1, "disagree": 0}, "mean_difference": -0.257, "mean_absolute_difference_as_percent_of_the_mean_size": 8.2, "mean_absolute_difference_in_changes_between_members_as_percent_of_their_mean_size": 42.1}}}, {"quantity": "the gap in the hollow that is lower in r²SCAN+rVV10, in eV", "methods_and_checks": ["Plane-wave PAW DFT in VASP, for free-standing layers with static nuclei, each in its method's own structure. Any values in HSE06 or the RPA are instead single points on the r²SCAN+rVV10 structures. Each layer's type of structure is assumed, and it may never have been made in that form. r²SCAN+rVV10's steps are 10% off measured ones in bilayers and 20% in thicker stacks, for BN and dichalcogenides. It puts MoS₂'s above those of WS₂, MoSe₂ and WSe₂, where the one study of all four puts it lowest. Barriers, binding energies and gaps weren't checked against measurements, and the one wall's width that was is 51% too large. "], "members": [{"member": "GaSe-type In₂SSe (S–In–In–Se from the bottom)", "r²SCAN+rVV10": 1.65, "LDA": 1.159, "HSE06": 2.03}, {"member": "InSe", "r²SCAN+rVV10": 1.578, "LDA": 1.11, "HSE06": 1.94}], "agreement": {"margin": 0.02, "all methods": {"on_each_member's_sign": {"agree": 2, "disagree": 0}, "on_each_pair's_order": {"agree": 1, "disagree": 0}}, "LDA against r²SCAN+rVV10": {"on_each_member's_sign": {"agree": 2, "disagree": 0}, "on_each_pair's_order": {"agree": 1, "disagree": 0}, "mean_difference": -0.479, "mean_absolute_difference_as_percent_of_the_mean_size": 29.7, "mean_absolute_difference_in_changes_between_members_as_percent_of_their_mean_size": 31.9}, "HSE06 against r²SCAN+rVV10": {"on_each_member's_sign": {"agree": 2, "disagree": 0}, "on_each_pair's_order": {"agree": 1, "disagree": 0}, "mean_difference": 0.371, "mean_absolute_difference_as_percent_of_the_mean_size": 23.0, "mean_absolute_difference_in_changes_between_members_as_percent_of_their_mean_size": 25.0}}}]}